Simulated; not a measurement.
{"material": "ScAu on AlN(0001)", "family": "contacts to nitride semiconductors", "design": {"semiconductor": "AlN", "face": "(0001)", "contact": "ScAu"}, "name": "ScAu on AlN(0001)", "semiconductor": "AlN", "semiconductor_face": "(0001)", "contact": "ScAu", "contact_structure": "relaxed from COD 1510291", "contact_space_group": "Pm-3m", "spin": "none, so any magnetic order is left out", "terminating_element": null, "segregated_element": null, "method": "Periodic cells of alternating semiconductor and contact, each with two interfaces and its own orientation of the contact, which takes the strain. The learned potential PET-MAD chose each cell's endings and arrangement. Our DFT code then relaxed all but the semiconductor's middle in r²SCAN (PAW, 480 eV). A barrier joins r²SCAN's Fermi level to the bulk's HSE06 band edges through the electrostatic potential in that middle, with spin–orbit coupling in the valence edge. It is the named face's, and the interface energy is the mean of that face's and the opposite one's. The interface energy is against the bulk semiconductor and the strained contact, whose strain energy is the learned potential's, at the chemical potentials given, which are in the middle of any range that is left free, and against the pure element for any added atoms. That with no reservoir has each cell at the potentials that favour it least, of those that the two crystals allow. A relaxation has settled once its forces are under 0.12 eV/Å and the next step promises under 0.03 eV, or once they are under 0.35 eV/Å and two steps have gained under 0.03 eV.", "check_against_measurements": {"summary": "This method failed its comparison with measurements on such contacts. Against published electron barriers of 13 contacts on GaN and AlN, it was 1.16 eV off (root mean square), though studies of n-type and p-type layers differ by more than that among themselves. Within one study, the difference between two contacts was 1.00 eV off, which is worse than the 0.42 eV of predicting none. AlGaN₂, BN, most compounds and interface energies are unchecked. That comparison came before the search was made to favour stoichiometric faces, and a rerun of most of its cases was still worse than predicting none. The calculated gaps of GaN and AlN are 3.15 and 5.61 eV, against a measured 3.43 (Liu et al., MRS Proceedings) and 6.02 (Physical Review B 82, 075208, 2010). So these values are this method's, and aren't known to be a real contact's.", "properties": {}}, "notes": ["on this polar face the barrier is rough, as the potential's slope in the semiconductor's middle is followed in a straight line to the face", "every interface is clean and at 0 K; the search lets the outer 3 to 4 Å of each crystal mix, which for a reactive metal can take up most or all of the contact, as that may be only 11 Å thick", "the search is short and can miss the lowest arrangement, and the barriers have no image lowering or band bending", "the k-mesh is shifted to leave out the zone's centre, so states at a band's very edge aren't sampled; a negative barrier means that the Fermi level lies in the band, and its size is rough", "VASP supplied the band edges' small steps from the k-mesh to the true extrema, and the spin–orbit shift", "in choosing the cells, any more or less N than a stoichiometric face has was priced at whichever end of the semiconductor's range of chemical potentials favours it least", "the search could add or remove outer atoms, so the element that meets the contact needn't be the one that usually ends this face"], "caution": "Some of these results are doubtful; see the notes after them.", "electron_barrier_eV": 2.82, "hole_barrier_eV": 2.78, "hse06_band_gap_eV": 5.61, "interface_energy_J_per_m2": 1.46, "interface_energy_with_no_reservoir_J_per_m2": 1.81, "values_are": "means over the cells", "cells_without_a_result": 0, "barrier_standard_error_eV": 0.19, "barrier_standard_error_is": "from the 0.27 eV by which such a contact's cells usually scatter", "chemical_potentials_against_the_elements_eV": {"Al": -1.63, "N": -1.63, "Sc": -0.88, "Au": -0.88}, "cells": [{"contact_face": "(111)", "contact_strains_percent": [-0.9, -0.9], "area_angstrom2": 58.5, "formula": "Al63Au22N63Sc20", "electron_barrier_eV": 2.77, "hole_barrier_eV": 2.84, "interface_energy_J_per_m2": 1.67, "rough_electron_barrier_at_the_opposite_face_eV": 1.31, "k_mesh": [4, 4, 1], "largest_force_eV_per_angstrom": 0.113, "relaxation_settled": true, "thickest_mixed_layer_angstrom": 0.0, "contact_atoms": 42, "contact_atoms_over_3.6_angstrom_from_the_semiconductors": 27, "structure_from_the_learned_potential": {"lattice_angstrom": [[-1.553, 8.069, 0.0], [-6.212, -5.38, 0.0], [-2.609, -0.936, 36.944]], "species": ["Au", "Au", "Au", "Au", "Au", "Au", "Sc", "Sc", "Sc", "Sc", "Sc", "N", "N", "N", "N", "N", "N", "N", "Al", "Al", "Al", "Al", "Al", "Al", "Al", "N", "N", "N", "N", "N", "N", "N", "Al", "Al", "Al", "Al", "Al", "Al", "Al", "N", "N", "N", "N", "N", "N", "N", "Al", "Al", "Al", "Al", "Al", "Al", "Al", "N", "N", "N", "N", "N", "N", "N", "Al", "Al", "Al", "Al", "Al", "Al", "Al", "N", "N", "N", "N", "N", "N", "N", "Al", "Al", "Al", "Al", "Al", "Al", "Al", "N", "N", "N", "N", "N", "N", "N", "Al", "Al", "Al", "Al", "Al", "Al", "Al", "N", "N", "N", "N", "N", "N", "N", "Al", "Al", "Al", "Al", "Al", "Al", "Al", "N", "N", "N", "N", "N", "N", "N", "Al", "Al", "Al", "Al", "Al", "Al", "Al", "N", "N", "N", "N", "N", "N", "N", "Al", "Al", "Al", "Al", "Al", "Al", "Al", "Au", "Au", "Au", "Au", "Sc", "Sc", "Sc", "Au", "Au", "Au", "Sc", "Sc", "Sc", "Au", "Au", "Au", "Sc", "Sc", "Sc", "Au", "Au", "Au", "Sc", "Sc", "Sc", "Au", "Au", "Au", "Sc", "Sc", "Sc"], "cartesian_positions_angstrom": [[-4.625, 4.515, -14.935], [-1.526, 0.911, -14.658], [-6.177, -0.001, -14.239], [-2.206, 3.558, -13.543], [-6.651, 2.845, -13.566], [-3.464, -1.01, -13.499], [-4.632, 4.488, -12.23], [-5.996, -1.899, -12.016], [-1.736, 6.158, -12.022], [-4.668, 1.126, -12.009], [-1.563, 0.891, -11.91], [-6.21, -0.002, -10.508], [-3.132, 5.352, -10.36], [-4.627, -2.701, -10.354], [-0.124, -0.081, -10.353], [-4.668, 2.719, -10.353], [-1.424, 2.618, -10.348], [-3.111, 0.147, -10.339], [-1.567, 4.414, -9.714], [-6.263, 1.835, -9.709], [-4.593, -0.877, -9.707], [-6.139, -3.661, -9.635], [-1.652, -0.929, -9.636], [-3.079, 1.893, -9.629], [-4.661, 4.479, -9.583], [-1.545, 4.477, -7.838], [-6.221, 1.788, -7.836], [-4.659, -0.888, -7.834], [-6.189, -3.609, -7.776], [-1.582, -0.908, -7.777], [-3.1, 1.823, -7.772], [-4.659, 4.482, -7.751], [-6.213, -0.001, -7.19], [-1.534, 2.69, -7.16], [-3.116, 0.015, -7.16], [-1.563, 8.051, -7.16], [-3.095, 5.372, -7.152], [-4.66, -2.679, -7.15], [-4.67, 2.683, -7.15], [-4.659, -2.682, -5.283], [-6.212, -0.001, -5.31], [-3.11, 0.003, -5.289], [-4.667, 2.685, -5.283], [-0.002, -0.007, -5.289], [-1.547, 2.691, -5.289], [-3.099, 5.374, -5.284], [-6.21, -3.59, -4.665], [-1.548, 4.482, -4.663], [-4.661, -0.892, -4.664], [-6.216, 1.788, -4.663], [-1.557, -0.898, -4.665], [-3.105, 1.796, -4.666], [-4.659, 4.482, -4.665], [-6.212, -3.586, -2.781], [-1.553, 4.483, -2.781], [-4.659, -0.897, -2.781], [-6.212, 1.793, -2.781], [-1.553, -0.897, -2.781], [-3.106, 1.793, -2.781], [-4.659, 4.483, -2.781], [-4.659, -2.69, -2.193], [-6.212, 0.0, -2.193], [-3.106, 0.0, -2.193], [-4.659, 2.69, -2.193], [0.0, 0.0, -2.193], [-1.553, 2.69, -2.193], [-3.106, 5.38, -2.193], [-4.659, -2.69, -0.294], [-6.212, 0.0, -0.294], [-3.106, 0.0, -0.294], [-4.659, 2.69, -0.294], [0.0, 0.0, -0.294], [-1.553, 2.69, -0.294], [-3.106, 5.38, -0.294], [-6.212, -3.586, 0.294], [-1.553, 4.483, 0.294], [-4.659, -0.897, 0.294], [-6.212, 1.793, 0.294], [-1.553, -0.897, 0.294], [-3.106, 1.793, 0.294], [-4.659, 4.483, 0.294], [-6.212, -3.586, 2.193], [-1.553, 4.483, 2.193], [-4.659, -0.897, 2.193], [-6.212, 1.793, 2.193], [-1.553, -0.897, 2.193], [-3.106, 1.793, 2.193], [-4.659, 4.483, 2.193], [-4.659, -2.69, 2.781], [-6.212, 0.0, 2.781], [-3.106, 0.0, 2.781], [-4.659, 2.69, 2.781], [0.0, 0.0, 2.781], [-1.553, 2.69, 2.781], [-3.106, 5.38, 2.781], [-4.655, -2.695, 4.693], [-6.209, 0.006, 4.693], [-3.099, -0.001, 4.688], [-4.659, 2.69, 4.685], [-0.003, -0.005, 4.688], [-1.559, 2.689, 4.693], [-3.108, 5.386, 4.688], [-6.215, -3.592, 5.25], [-1.557, 4.489, 5.25], [-4.652, -0.896, 5.25], [-6.212, 1.805, 5.266], [-1.552, -0.896, 5.275], [-3.116, 1.788, 5.266], [-4.649, 4.477, 5.266], [-4.648, -0.899, 7.158], [-1.554, 4.494, 7.158], [-6.219, -3.592, 7.158], [-3.127, 1.779, 7.187], [-6.212, 1.821, 7.187], [-4.635, 4.472, 7.186], [-1.553, -0.896, 7.212], [-6.202, 0.012, 7.688], [-4.653, -2.701, 7.688], [-1.566, 2.693, 7.688], [-3.093, 5.378, 7.762], [-3.114, -0.008, 7.763], [-0.004, 0.012, 7.763], [-4.658, 2.691, 7.784], [-6.183, 0.028, 9.577], [-4.649, -2.728, 9.576], [-1.591, 2.701, 9.578], [-3.068, 5.377, 9.735], [-3.129, -0.031, 9.737], [-0.016, 0.035, 9.737], [-4.659, 2.69, 9.767], [-1.466, 4.474, 10.217], [-6.247, -3.505, 10.216], [-4.713, -0.968, 10.218], [-3.081, 1.79, 10.288], [-6.228, 1.772, 10.29], [-4.67, 4.508, 10.29], [-1.555, -0.896, 10.305], [-6.203, -1.803, 12.284], [-3.372, -2.577, 12.713], [-2.073, 1.532, 12.712], [-6.928, 1.021, 12.714], [-5.527, -4.398, 13.407], [-2.559, 4.299, 13.446], [-4.277, 0.061, 13.43], [-1.543, -0.905, 14.522], [-4.638, 2.672, 14.81], [-6.198, -1.81, 15.035], [-6.77, 0.893, 15.602], [-3.578, -2.67, 15.607], [-2.027, 1.722, 15.611], [-4.135, 0.008, 16.354], [-5.65, -4.506, 16.329], [-2.585, 4.44, 16.391], [-1.551, -0.942, 17.509], [-4.62, 2.664, 17.577], [-6.205, -1.776, 17.686], [-6.713, 0.842, 18.825], [-2.084, 1.804, 18.796], [-3.58, -2.689, 18.796], [-4.118, -0.016, 19.532], [-5.684, -4.505, 19.34], [-2.578, 4.465, 19.63], [-1.508, -0.884, 20.31], [-4.684, 2.685, 20.364], [-6.188, -1.837, 20.448], [-6.756, 0.851, 21.776], [-2.085, 1.8, 21.76], [-3.55, -2.712, 21.762]]}, "structure_relaxed_in_r2scan": {"lattice_angstrom": [[-1.553, 8.069, 0.0], [-6.212, -5.38, 0.0], [-2.615, -0.949, 36.927]], "species": ["Au", "Au", "Au", "Au", "Au", "Au", "Sc", "Sc", "Sc", "Sc", "Sc", "N", "N", "N", "N", "N", "N", "N", "Al", "Al", "Al", "Al", "Al", "Al", "Al", "N", "N", "N", "N", "N", "N", "N", "Al", "Al", "Al", "Al", "Al", "Al", "Al", "N", "N", "N", "N", "N", "N", "N", "Al", "Al", "Al", "Al", "Al", "Al", "Al", "N", "N", "N", "N", "N", "N", "N", "Al", "Al", "Al", "Al", "Al", "Al", "Al", "N", "N", "N", "N", "N", "N", "N", "Al", "Al", "Al", "Al", "Al", "Al", "Al", "N", "N", "N", "N", "N", "N", "N", "Al", "Al", "Al", "Al", "Al", "Al", "Al", "N", "N", "N", "N", "N", "N", "N", "Al", "Al", "Al", "Al", "Al", "Al", "Al", "N", "N", "N", "N", "N", "N", "N", "Al", "Al", "Al", "Al", "Al", "Al", "Al", "N", "N", "N", "N", "N", "N", "N", "Al", "Al", "Al", "Al", "Al", "Al", "Al", "Au", "Au", "Au", "Au", "Sc", "Sc", "Sc", "Au", "Au", "Au", "Sc", "Sc", "Sc", "Au", "Au", "Au", "Sc", "Sc", "Sc", "Au", "Au", "Au", "Sc", "Sc", "Sc", "Au", "Au", "Au", "Sc", "Sc", "Sc"], "cartesian_positions_angstrom": [[-4.661, 4.543, -14.93], [-1.545, 0.915, -14.72], [-6.172, 0.007, -14.188], [-2.207, 3.569, -13.509], [-6.657, 2.871, -13.523], [-3.445, -1.002, -13.454], [-4.623, 4.488, -12.231], [-5.986, -1.883, -12.02], [-1.717, 6.171, -12.008], [-4.68, 1.115, -12.0], [-1.569, 0.914, -11.98], [-6.213, -0.0, -10.415], [-3.126, 5.353, -10.31], [-4.628, -2.696, -10.306], [-0.113, -0.08, -10.292], [-4.669, 2.718, -10.304], [-1.432, 2.627, -10.282], [-3.116, 0.14, -10.27], [-1.564, 4.421, -9.702], [-6.258, 1.833, -9.694], [-4.601, -0.876, -9.695], [-6.146, -3.662, -9.642], [-1.652, -0.918, -9.643], [-3.075, 1.889, -9.632], [-4.66, 4.483, -9.577], [-1.546, 4.48, -7.797], [-6.218, 1.789, -7.794], [-4.661, -0.89, -7.793], [-6.188, -3.607, -7.748], [-1.581, -0.908, -7.748], [-3.101, 1.825, -7.741], [-4.659, 4.483, -7.721], [-6.212, -0.0, -7.19], [-1.532, 2.69, -7.171], [-3.115, 0.017, -7.172], [-1.564, 8.052, -7.17], [-3.095, 5.374, -7.158], [-4.66, -2.679, -7.157], [-4.669, 2.684, -7.155], [-4.658, -2.682, -5.266], [-6.212, 0.0, -5.287], [-3.11, 0.005, -5.274], [-4.666, 2.687, -5.265], [-0.003, -0.007, -5.274], [-1.545, 2.691, -5.274], [-3.099, 5.375, -5.267], [-6.209, -3.59, -4.678], [-1.548, 4.481, -4.675], [-4.66, -0.891, -4.675], [-6.216, 1.79, -4.674], [-1.557, -0.898, -4.678], [-3.104, 1.797, -4.679], [-4.659, 4.483, -4.676], [-6.212, -3.586, -2.781], [-1.553, 4.483, -2.781], [-4.659, -0.897, -2.781], [-6.212, 1.793, -2.781], [-1.553, -0.897, -2.781], [-3.106, 1.793, -2.781], [-4.659, 4.483, -2.781], [-4.659, -2.69, -2.193], [-6.212, 0.0, -2.193], [-3.106, 0.0, -2.193], [-4.659, 2.69, -2.193], [0.0, 0.0, -2.193], [-1.553, 2.69, -2.193], [-3.106, 5.38, -2.193], [-4.659, -2.69, -0.294], [-6.212, 0.0, -0.294], [-3.106, 0.0, -0.294], [-4.659, 2.69, -0.294], [0.0, 0.0, -0.294], [-1.553, 2.69, -0.294], [-3.106, 5.38, -0.294], [-6.212, -3.586, 0.294], [-1.553, 4.483, 0.294], [-4.659, -0.897, 0.294], [-6.212, 1.793, 0.294], [-1.553, -0.897, 0.294], [-3.106, 1.793, 0.294], [-4.659, 4.483, 0.294], [-6.212, -3.586, 2.193], [-1.553, 4.483, 2.193], [-4.659, -0.897, 2.193], [-6.212, 1.793, 2.193], [-1.553, -0.897, 2.193], [-3.106, 1.793, 2.193], [-4.659, 4.483, 2.193], [-4.659, -2.69, 2.781], [-6.212, 0.0, 2.781], [-3.106, 0.0, 2.781], [-4.659, 2.69, 2.781], [0.0, 0.0, 2.781], [-1.553, 2.69, 2.781], [-3.106, 5.38, 2.781], [-4.654, -2.694, 4.677], [-6.208, 0.005, 4.677], [-3.099, -0.001, 4.675], [-4.658, 2.689, 4.672], [-0.002, -0.005, 4.675], [-1.558, 2.688, 4.677], [-3.107, 5.385, 4.675], [-6.213, -3.591, 5.265], [-1.554, 4.488, 5.264], [-4.652, -0.897, 5.266], [-6.21, 1.803, 5.28], [-1.552, -0.897, 5.289], [-3.115, 1.789, 5.28], [-4.649, 4.477, 5.28], [-4.647, -0.9, 7.154], [-1.552, 4.492, 7.151], [-6.217, -3.593, 7.152], [-3.124, 1.781, 7.18], [-6.209, 1.816, 7.18], [-4.637, 4.472, 7.178], [-1.551, -0.897, 7.201], [-6.202, 0.009, 7.726], [-4.652, -2.702, 7.726], [-1.562, 2.693, 7.724], [-3.093, 5.374, 7.79], [-3.112, -0.007, 7.792], [0.001, 0.011, 7.79], [-4.656, 2.691, 7.819], [-6.18, 0.024, 9.59], [-4.647, -2.728, 9.59], [-1.587, 2.701, 9.587], [-3.069, 5.375, 9.716], [-3.12, -0.029, 9.725], [-0.013, 0.029, 9.718], [-4.656, 2.689, 9.76], [-1.471, 4.476, 10.267], [-6.245, -3.514, 10.262], [-4.701, -0.966, 10.262], [-3.077, 1.792, 10.324], [-6.226, 1.772, 10.33], [-4.664, 4.509, 10.338], [-1.547, -0.902, 10.308], [-6.205, -1.794, 12.285], [-3.386, -2.562, 12.721], [-2.069, 1.547, 12.71], [-6.956, 1.028, 12.708], [-5.503, -4.393, 13.409], [-2.584, 4.295, 13.447], [-4.296, 0.09, 13.437], [-1.554, -0.887, 14.519], [-4.664, 2.677, 14.817], [-6.223, -1.814, 15.029], [-6.803, 0.895, 15.608], [-3.59, -2.658, 15.62], [-2.057, 1.73, 15.62], [-4.161, 0.017, 16.36], [-5.681, -4.506, 16.318], [-2.606, 4.438, 16.451], [-1.554, -0.931, 17.521], [-4.657, 2.662, 17.573], [-6.227, -1.768, 17.678], [-6.745, 0.843, 18.844], [-2.114, 1.791, 18.771], [-3.547, -2.684, 18.776], [-4.141, -0.02, 19.484], [-5.695, -4.49, 19.318], [-2.593, 4.459, 19.623], [-1.52, -0.855, 20.347], [-4.732, 2.67, 20.382], [-6.191, -1.844, 20.478], [-6.784, 0.861, 21.768], [-2.12, 1.805, 21.734], [-3.548, -2.731, 21.754]]}}, {"contact_face": "(111)", "contact_strains_percent": [-2.7, -2.7], "area_angstrom2": 75.2, "formula": "Al80Au24N81Sc27", "electron_barrier_eV": 2.88, "hole_barrier_eV": 2.73, "interface_energy_J_per_m2": 1.25, "rough_electron_barrier_at_the_opposite_face_eV": 2.22, "k_mesh": [4, 4, 1], "largest_force_eV_per_angstrom": 0.112, "relaxation_settled": true, "thickest_mixed_layer_angstrom": 1.9, "contact_atoms": 51, "contact_atoms_over_3.6_angstrom_from_the_semiconductors": 33, "structure_from_the_learned_potential": {"lattice_angstrom": [[9.318, 0.0, 0.0], [-4.659, 8.069, 0.0], [3.89, -1.753, 36.329]], "species": ["Au", "Au", "Au", "Au", "Sc", "Sc", "Sc", "Sc", "Au", "Au", "Au", "Au", "Sc", "Sc", "Sc", "Sc", "Sc", "N", "N", "N", "N", "N", "N", "N", "N", "N", "Al", "Al", "Al", "Al", "Al", "Al", "Al", "Al", "Al", "N", "N", "N", "N", "N", "N", "N", "N", "N", "Al", "Al", "Al", "Al", "Al", "Al", "Al", "Al", "Al", "N", "N", "N", "N", "N", "N", "N", "N", "N", "Al", "Al", "Al", "Al", "Al", "Al", "Al", "Al", "Al", "N", "N", "N", "N", "N", "N", "N", "N", "N", "Al", "Al", "Al", "Al", "Al", "Al", "Al", "Al", "Al", "N", "N", "N", "N", "N", "N", "N", "N", "N", "Al", "Al", "Al", "Al", "Al", "Al", "Al", "Al", "Al", "N", "N", "N", "N", "N", "N", "N", "N", "N", "Al", "Al", "Al", "Al", "Al", "Al", "Al", "Al", "Al", "N", "N", "N", "N", "N", "N", "N", "N", "N", "Al", "Al", "Al", "Al", "Al", "Al", "Al", "Al", "Al", "N", "N", "N", "N", "N", "N", "N", "N", "N", "Al", "Al", "Al", "Al", "Al", "Al", "Al", "Al", "Al", "N", "N", "N", "N", "N", "N", "N", "N", "N", "Al", "Al", "Al", "Al", "Al", "Al", "Al", "Sc", "Sc", "Au", "Al", "Au", "Au", "Au", "Sc", "Sc", "Sc", "Sc", "Au", "Au", "Au", "Au", "Sc", "Sc", "Sc", "Sc", "Au", "Au", "Au", "Au", "Sc", "Sc", "Sc", "Sc", "Au", "Au", "Au", "Au", "Sc", "Sc", "Sc", "Sc"], "cartesian_positions_angstrom": [[7.379, 1.583, -15.767], [5.01, 5.564, -14.86], [2.665, 1.57, -14.706], [0.352, 5.531, -15.519], [0.244, 0.231, -14.658], [5.088, 0.223, -14.638], [-1.979, 4.21, -14.371], [2.683, 4.247, -14.213], [0.277, 2.93, -13.641], [5.117, 2.855, -13.63], [-1.917, 6.989, -13.577], [2.576, 6.996, -13.68], [0.276, 5.599, -12.455], [7.68, 1.432, -12.106], [1.567, 1.132, -11.848], [4.748, 6.08, -11.884], [4.64, 0.979, -11.627], [0.039, 0.018, -10.481], [0.022, 5.381, -10.371], [3.199, 5.401, -10.391], [6.131, 5.402, -10.348], [3.113, 0.092, -10.306], [6.152, 0.092, -10.34], [1.562, 2.602, -10.255], [7.746, 2.61, -10.288], [4.645, 2.587, -10.196], [-1.583, 4.465, -9.826], [1.606, 4.456, -9.789], [3.063, 7.19, -9.755], [-3.059, 7.16, -9.668], [-0.012, 7.127, -9.648], [4.657, 4.401, -9.662], [-0.018, 1.822, -9.6], [6.224, 1.834, -9.524], [3.087, 1.837, -9.487], [-1.556, 4.479, -7.873], [1.566, 4.48, -7.859], [3.104, 7.187, -7.856], [-3.104, 7.18, -7.802], [-0.004, 7.17, -7.791], [4.659, 4.466, -7.782], [-0.005, 1.788, -7.751], [6.215, 1.794, -7.69], [3.101, 1.793, -7.663], [-0.0, 5.356, -7.216], [3.104, 5.383, -7.208], [-3.098, 5.368, -7.199], [4.651, 8.06, -7.168], [1.558, 8.057, -7.154], [-1.548, 2.714, -7.15], [1.541, 2.712, -7.142], [-1.556, 8.056, -7.132], [4.661, 2.699, -7.105], [-0.003, -0.007, -5.288], [-1.549, 2.699, -5.275], [-3.102, 5.378, -5.305], [3.105, -0.011, -5.265], [1.545, 2.699, -5.269], [0.0, 5.372, -5.316], [6.214, -0.01, -5.278], [4.66, 2.694, -5.244], [3.103, 5.383, -5.31], [3.106, 7.166, -4.668], [6.216, 1.792, -4.666], [4.658, 4.491, -4.673], [-3.109, 7.164, -4.669], [-0.002, 1.792, -4.668], [-1.551, 4.488, -4.672], [0.001, 7.161, -4.67], [3.102, 1.793, -4.665], [1.552, 4.49, -4.673], [3.106, 7.173, -2.781], [6.212, 1.793, -2.781], [4.659, 4.483, -2.781], [-3.106, 7.173, -2.781], [0.0, 1.793, -2.781], [-1.553, 4.483, -2.781], [0.0, 7.173, -2.781], [3.106, 1.793, -2.781], [1.553, 4.483, -2.781], [0.0, 0.0, -2.193], [-1.553, 2.69, -2.193], [-3.106, 5.38, -2.193], [3.106, 0.0, -2.193], [1.553, 2.69, -2.193], [0.0, 5.38, -2.193], [6.212, 0.0, -2.193], [4.659, 2.69, -2.193], [3.106, 5.38, -2.193], [0.0, 0.0, -0.294], [-1.553, 2.69, -0.294], [-3.106, 5.38, -0.294], [3.106, 0.0, -0.294], [1.553, 2.69, -0.294], [0.0, 5.38, -0.294], [6.212, 0.0, -0.294], [4.659, 2.69, -0.294], [3.106, 5.38, -0.294], [3.106, 7.173, 0.294], [6.212, 1.793, 0.294], [4.659, 4.483, 0.294], [-3.106, 7.173, 0.294], [0.0, 1.793, 0.294], [-1.553, 4.483, 0.294], [0.0, 7.173, 0.294], [3.106, 1.793, 0.294], [1.553, 4.483, 0.294], [3.106, 7.173, 2.193], [6.212, 1.793, 2.193], [4.659, 4.483, 2.193], [-3.106, 7.173, 2.193], [0.0, 1.793, 2.193], [-1.553, 4.483, 2.193], [0.0, 7.173, 2.193], [3.106, 1.793, 2.193], [1.553, 4.483, 2.193], [0.0, 0.0, 2.781], [-1.553, 2.69, 2.781], [-3.106, 5.38, 2.781], [3.106, 0.0, 2.781], [1.553, 2.69, 2.781], [0.0, 5.38, 2.781], [6.212, 0.0, 2.781], [4.659, 2.69, 2.781], [3.106, 5.38, 2.781], [0.001, -0.008, 4.686], [-1.559, 2.692, 4.69], [-3.114, 5.384, 4.686], [3.104, -0.005, 4.69], [1.556, 2.688, 4.689], [-0.004, 5.383, 4.691], [6.217, -0.004, 4.689], [4.662, 2.694, 4.69], [3.113, 5.384, 4.686], [3.111, 7.17, 5.282], [6.207, 1.787, 5.266], [4.66, 4.488, 5.283], [-3.109, 7.169, 5.283], [-0.004, 1.783, 5.242], [-1.568, 4.492, 5.261], [0.003, 7.18, 5.267], [3.116, 1.788, 5.256], [1.56, 4.492, 5.243], [1.56, 4.496, 7.141], [-0.005, 1.783, 7.14], [3.121, 1.785, 7.164], [-1.58, 4.5, 7.17], [0.011, 7.184, 7.184], [6.208, 1.781, 7.182], [-3.11, 7.172, 7.205], [4.66, 4.49, 7.204], [3.116, 7.168, 7.206], [1.552, 2.692, 7.631], [-0.004, 5.378, 7.686], [7.766, 2.695, 7.684], [-1.552, 8.063, 7.758], [4.665, 2.696, 7.755], [1.568, 8.063, 7.775], [3.103, 5.373, 7.784], [0.005, 0.009, 7.782], [6.193, 5.393, 7.834], [1.548, 2.692, 9.52], [-0.01, 5.369, 9.585], [7.769, 2.704, 9.582], [3.169, 0.027, 9.677], [4.668, 2.626, 9.673], [3.019, 5.382, 9.711], [9.273, 0.078, 9.71], [1.583, 8.053, 9.753], [-3.101, 5.376, 9.778], [3.079, 1.812, 10.129], [1.49, 4.434, 10.186], [0.008, 1.874, 10.182], [-1.546, 4.476, 10.202], [0.018, 7.136, 10.221], [6.249, 1.798, 10.215], [3.138, 7.156, 10.343], [4.597, 4.432, 10.701], [-3.092, 7.254, 10.696], [1.944, 2.489, 12.467], [-0.281, 3.767, 12.562], [-0.453, 6.415, 12.668], [6.661, 2.6, 12.654], [4.252, 6.537, 12.796], [4.451, 1.041, 13.214], [-0.529, 1.08, 13.558], [1.926, 5.341, 13.511], [-2.703, 5.171, 13.669], [4.22, 3.776, 13.874], [-2.684, 7.935, 13.842], [1.938, 7.858, 14.939], [-0.514, 3.884, 15.103], [2.127, 2.355, 15.404], [-0.607, 6.734, 15.671], [6.288, 2.556, 15.63], [4.432, 6.449, 15.665], [4.22, 1.159, 17.015], [1.927, 5.154, 16.328], [-0.451, 1.194, 16.435], [-2.692, 5.166, 16.894], [-0.154, 3.774, 17.798], [-2.888, 8.03, 17.78], [4.036, 3.9, 17.799], [2.052, 7.72, 17.703], [1.97, 2.485, 19.178], [-0.461, 6.553, 18.584], [6.621, 2.473, 18.376], [4.318, 6.502, 18.906], [-2.608, 4.955, 19.747], [-0.655, 1.265, 19.888], [1.812, 5.289, 19.926], [4.57, 1.105, 19.811]]}, "structure_relaxed_in_r2scan": {"lattice_angstrom": [[9.318, 0.0, 0.0], [-4.659, 8.069, 0.0], [3.899, -1.792, 36.274]], "species": ["Au", "Au", "Au", "Au", "Sc", "Sc", "Sc", "Sc", "Au", "Au", "Au", "Au", "Sc", "Sc", "Sc", "Sc", "Sc", "N", "N", "N", "N", "N", "N", "N", "N", "N", "Al", "Al", "Al", "Al", "Al", "Al", "Al", "Al", "Al", "N", "N", "N", "N", "N", "N", "N", "N", "N", "Al", "Al", "Al", "Al", "Al", "Al", "Al", "Al", "Al", "N", "N", "N", "N", "N", "N", "N", "N", "N", "Al", "Al", "Al", "Al", "Al", "Al", "Al", "Al", "Al", "N", "N", "N", "N", "N", "N", "N", "N", "N", "Al", "Al", "Al", "Al", "Al", "Al", "Al", "Al", "Al", "N", "N", "N", "N", "N", "N", "N", "N", "N", "Al", "Al", "Al", "Al", "Al", "Al", "Al", "Al", "Al", "N", "N", "N", "N", "N", "N", "N", "N", "N", "Al", "Al", "Al", "Al", "Al", "Al", "Al", "Al", "Al", "N", "N", "N", "N", "N", "N", "N", "N", "N", "Al", "Al", "Al", "Al", "Al", "Al", "Al", "Al", "Al", "N", "N", "N", "N", "N", "N", "N", "N", "N", "Al", "Al", "Al", "Al", "Al", "Al", "Al", "Al", "Al", "N", "N", "N", "N", "N", "N", "N", "N", "N", "Al", "Al", "Al", "Al", "Al", "Al", "Al", "Sc", "Sc", "Au", "Al", "Au", "Au", "Au", "Sc", "Sc", "Sc", "Sc", "Au", "Au", "Au", "Au", "Sc", "Sc", "Sc", "Sc", "Au", "Au", "Au", "Au", "Sc", "Sc", "Sc", "Sc", "Au", "Au", "Au", "Au", "Sc", "Sc", "Sc", "Sc"], "cartesian_positions_angstrom": [[7.37, 1.604, -15.779], [5.006, 5.585, -14.784], [2.669, 1.599, -14.662], [0.356, 5.583, -15.538], [0.237, 0.252, -14.632], [5.08, 0.254, -14.603], [-1.973, 4.24, -14.4], [2.668, 4.288, -14.253], [0.267, 2.974, -13.616], [5.14, 2.866, -13.566], [-1.912, 7.001, -13.536], [2.552, 7.032, -13.592], [0.27, 5.607, -12.45], [7.639, 1.53, -12.162], [1.561, 1.198, -11.906], [4.756, 6.1, -11.902], [4.658, 0.942, -11.617], [0.036, 0.019, -10.42], [0.022, 5.386, -10.345], [3.192, 5.404, -10.343], [6.135, 5.407, -10.312], [3.122, 0.093, -10.266], [6.156, 0.094, -10.272], [1.566, 2.604, -10.22], [7.744, 2.618, -10.261], [4.645, 2.598, -10.153], [-1.584, 4.467, -9.842], [1.608, 4.454, -9.8], [3.07, 7.195, -9.752], [-3.066, 7.174, -9.674], [-0.007, 7.127, -9.633], [4.656, 4.41, -9.661], [-0.018, 1.817, -9.614], [6.225, 1.84, -9.521], [3.089, 1.837, -9.493], [-1.555, 4.48, -7.847], [1.563, 4.479, -7.835], [3.106, 7.188, -7.823], [-3.103, 7.183, -7.781], [-0.004, 7.167, -7.758], [4.658, 4.469, -7.755], [-0.006, 1.785, -7.737], [6.215, 1.796, -7.667], [3.103, 1.789, -7.647], [0.0, 5.353, -7.219], [3.102, 5.384, -7.217], [-3.096, 5.371, -7.211], [4.653, 8.062, -7.173], [1.56, 8.058, -7.161], [-1.546, 2.714, -7.162], [1.541, 2.709, -7.16], [-1.556, 8.056, -7.138], [4.66, 2.699, -7.118], [-0.002, -0.006, -5.275], [-1.548, 2.699, -5.266], [-3.102, 5.379, -5.295], [3.107, -0.01, -5.253], [1.546, 2.698, -5.265], [0.0, 5.372, -5.301], [6.213, -0.009, -5.268], [4.659, 2.694, -5.238], [3.104, 5.384, -5.298], [3.106, 7.167, -4.677], [6.216, 1.793, -4.678], [4.659, 4.491, -4.683], [-3.108, 7.165, -4.677], [-0.001, 1.794, -4.678], [-1.552, 4.488, -4.68], [0.002, 7.161, -4.678], [3.101, 1.794, -4.677], [1.553, 4.489, -4.682], [3.106, 7.173, -2.781], [6.212, 1.793, -2.781], [4.659, 4.483, -2.781], [-3.106, 7.173, -2.781], [0.0, 1.793, -2.781], [-1.553, 4.483, -2.781], [0.0, 7.173, -2.781], [3.106, 1.793, -2.781], [1.553, 4.483, -2.781], [0.0, 0.0, -2.193], [-1.553, 2.69, -2.193], [-3.106, 5.38, -2.193], [3.106, 0.0, -2.193], [1.553, 2.69, -2.193], [0.0, 5.38, -2.193], [6.212, 0.0, -2.193], [4.659, 2.69, -2.193], [3.106, 5.38, -2.193], [0.0, 0.0, -0.294], [-1.553, 2.69, -0.294], [-3.106, 5.38, -0.294], [3.106, 0.0, -0.294], [1.553, 2.69, -0.294], [0.0, 5.38, -0.294], [6.212, 0.0, -0.294], [4.659, 2.69, -0.294], [3.106, 5.38, -0.294], [3.106, 7.173, 0.294], [6.212, 1.793, 0.294], [4.659, 4.483, 0.294], [-3.106, 7.173, 0.294], [0.0, 1.793, 0.294], [-1.553, 4.483, 0.294], [0.0, 7.173, 0.294], [3.106, 1.793, 0.294], [1.553, 4.483, 0.294], [3.106, 7.173, 2.193], [6.212, 1.793, 2.193], [4.659, 4.483, 2.193], [-3.106, 7.173, 2.193], [0.0, 1.793, 2.193], [-1.553, 4.483, 2.193], [0.0, 7.173, 2.193], [3.106, 1.793, 2.193], [1.553, 4.483, 2.193], [0.0, 0.0, 2.781], [-1.553, 2.69, 2.781], [-3.106, 5.38, 2.781], [3.106, 0.0, 2.781], [1.553, 2.69, 2.781], [0.0, 5.38, 2.781], [6.212, 0.0, 2.781], [4.659, 2.69, 2.781], [3.106, 5.38, 2.781], [-0.0, -0.006, 4.677], [-1.559, 2.693, 4.68], [-3.114, 5.385, 4.677], [3.105, -0.004, 4.682], [1.555, 2.689, 4.677], [-0.006, 5.384, 4.68], [6.215, -0.001, 4.682], [4.662, 2.693, 4.682], [3.112, 5.384, 4.677], [3.109, 7.172, 5.286], [6.208, 1.788, 5.276], [4.66, 4.488, 5.288], [-3.109, 7.171, 5.289], [-0.005, 1.785, 5.248], [-1.569, 4.492, 5.266], [0.003, 7.179, 5.277], [3.114, 1.789, 5.264], [1.557, 4.492, 5.248], [1.556, 4.493, 7.131], [-0.008, 1.786, 7.132], [3.117, 1.788, 7.158], [-1.579, 4.499, 7.162], [0.01, 7.182, 7.181], [6.21, 1.779, 7.18], [-3.109, 7.175, 7.198], [4.655, 4.486, 7.196], [3.113, 7.17, 7.194], [1.549, 2.692, 7.661], [-0.004, 5.375, 7.71], [7.766, 2.697, 7.709], [-1.551, 8.067, 7.78], [4.663, 2.691, 7.778], [1.568, 8.06, 7.806], [3.098, 5.375, 7.795], [0.001, 0.01, 7.797], [6.191, 5.391, 7.837], [1.539, 2.7, 9.527], [-0.011, 5.362, 9.591], [7.775, 2.708, 9.59], [3.176, 0.031, 9.679], [4.668, 2.617, 9.677], [3.022, 5.389, 9.692], [9.268, 0.07, 9.695], [1.59, 8.052, 9.753], [-3.103, 5.378, 9.754], [3.067, 1.818, 10.174], [1.498, 4.445, 10.211], [0.008, 1.862, 10.209], [-1.552, 4.482, 10.215], [0.026, 7.133, 10.249], [6.258, 1.796, 10.245], [3.144, 7.151, 10.395], [4.594, 4.438, 10.688], [-3.096, 7.251, 10.687], [1.936, 2.487, 12.489], [-0.294, 3.771, 12.547], [-0.458, 6.407, 12.663], [6.667, 2.588, 12.662], [4.254, 6.529, 12.783], [4.434, 1.039, 13.218], [-0.516, 1.057, 13.55], [1.945, 5.335, 13.494], [-2.733, 5.18, 13.686], [4.219, 3.753, 13.866], [-2.672, 7.934, 13.844], [1.938, 7.853, 14.892], [-0.498, 3.872, 15.071], [2.139, 2.346, 15.43], [-0.602, 6.728, 15.648], [6.288, 2.548, 15.616], [4.412, 6.447, 15.654], [4.228, 1.153, 17.018], [1.928, 5.144, 16.309], [-0.451, 1.189, 16.425], [-2.689, 5.16, 16.894], [-0.167, 3.767, 17.783], [-2.875, 7.998, 17.724], [4.067, 3.898, 17.762], [2.054, 7.728, 17.668], [2.0, 2.47, 19.108], [-0.443, 6.538, 18.531], [6.631, 2.472, 18.361], [4.337, 6.486, 18.897], [-2.572, 4.96, 19.74], [-0.635, 1.26, 19.86], [1.818, 5.276, 19.882], [4.581, 1.073, 19.783]]}}], "notes_on_the_results": {"notes": ["in 1 of its 2 cells the two crystals have mixed, so the interface isn't abrupt: the barrier there is that of the mixed layer found, and not of the contact's own crystal and face, and the interface energy includes the heat of that reaction, as far as this thin cell and short search let it go", "the search could add or remove atoms at the chemical potentials given, as if from a reservoir, and the interface energy includes what that gained; had the two crystals been their only source, with pure elements left over, the same cells would give 1.81 J/m², or less if those elements reacted in turn"]}, "run_times": ["structure search with the learned potential PET-MAD, 2 runs (168 to 212 atoms): 787 to 963 s each on 16 vCPUs (AMD EPYC).", "r²SCAN relaxation in our DFT code, 2 runs (168 to 212 atoms): 301 to 323 s each on 16 vCPUs (Intel Xeon).", "r²SCAN single point in our DFT code (168 atoms): 599 s on 16 vCPUs (Intel Xeon).", "r²SCAN single point in our DFT code (212 atoms): 475 s on 16 vCPUs (Intel Xeon)."]}